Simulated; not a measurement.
{"formula": "CdCO3", "space_group": "R-3c", "property": "relaxed structure and ground state", "method": {"name": "PBE", "program": "VASP 6.6.1", "in_general": "The crystal is relaxed with density functional theory in VASP, a plane-wave PAW code, using PBE, a GGA functional, with spin. DFT starts from a learned potential's guess (PET-MAD or PET-OMat) where that lies near the starting structure, and from the starting structure too where the guess goes far. A few collinear magnetic orders are tried wherever a moment survives, and the relaxation keeps the starting symmetry unless such an order lowers it. All this is at 0 K, for perfectly ordered crystals, without zero-point energy, spin–orbit coupling, a Hubbard U or long-range dispersion forces. VASP gives the energies, forces and stresses, and our own optimiser moves the atoms and the cell, with the stress corrected for the finite cutoff."}, "structure": {"cell": {"a": 4.996, "c": 16.634}, "sites": [["Cd", "6b", 0, 0, 0], ["C", "6a", 0, 0, 0.25], ["O", "18e", 0.2595, 0, 0.25]], "relaxed_in": "PBE", "starting_structure": "a measured one from the Crystallography Open Database", "before_relaxation": {"space_group": "R-3c", "cell": {"a": 4.92, "c": 16.298}, "sites": [["Cd", "6b", 0, 0, 0], ["C", "6a", 0, 0, 0.25], ["O", "18e", 0.2614, 0, 0.25]]}}, "values": {"volume_Å3_per_atom": 11.98, "density_g_per_cm3": 4.78, "formation_energy_eV_per_atom": -1.35, "band_gap_eV": 2.64, "least_direct_gap_eV": 3.61, "magnetic_order": "none"}, "measured": ["Measured at an unlisted temperature: a = 4.920 Å and c = 16.298 Å (American Mineralogist 46, 1283, 1961; COD 9000100). The relaxed volume is 5.2% larger. In the measured cell, the relaxed fractional coordinates put every atom within 0.01 Å of its measured place."], "notes_on_the_results": {"notes": ["Relaxed CdCO₃: space group R-3c, 10 atoms in the primitive cell, 11.98 Å³ per atom, 4.78 g/cm³", "Neighbours: Cd has 6 O at 2.33 Å [CdO₆ octahedron]. C has 3 O at 1.30 Å. O has 1 C at 1.30 Å and 2 Cd at 2.33 Å.", "Formation energy: −1.350 eV per atom, from hcp Cd (space group P6_3/mmc), graphite (space group P6_3/mmc) and O₂ molecules.", "Magnetism: no moments survive from a start with parallel spins.", "Band gap (PBE): 2.64 eV, indirect, from the zone-boundary point k = (0, 0.5, 1) to Γ. The least direct gap is 3.61 eV, at a point near k = (0.04, 0.02, 0). Here k is in the reciprocal axes of the conventional cell."]}, "run_times": {"this_calculation": ["VASP, PBE single point, 2 runs (10 atoms): 23 s (50 k-points, spin-polarised, light settings) and 26 s (196 k-points) on 16 vCPUs (Intel Xeon).", "The learned potential PET-OMat, finite-difference Hessian to precondition DFT's relaxation (10 atoms): 5 s on 4 vCPUs (AMD EPYC).", "VASP, PBE relaxation (10 atoms, 50 k-points, 3 steps): 28 s on 16 vCPUs (Intel Xeon).", "VASP, PBE single point with band energies (10 atoms, 108 k-points, bands at 108 k-points): 45 s on 16 vCPUs (Intel Xeon).", "Together these used 33 vCPU-minutes."]}}